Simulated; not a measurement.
{"material": "amorphous SiO₂/largely crystalline HfO₂ with an oxide layer of 50% Ca and 50% Mg", "family": "dipole layers between amorphous silica and largely crystalline hafnia", "design": {"dopant": "Mg", "codopant": "Ca", "share": 50}, "added_cations_1e14_per_cm2": {"Ca": 3.63, "Mg": 3.63}, "method": "Learned potentials made this structure. NEP89 quenched the two films, and PET-MAD relaxed them, and then, with every mass set to 25 u, melted the middle of the stack at 5000 K, held it at 3200 K for 4.5 ps, cooled it to 1400 K in 9 ps and then to 100 K, and relaxed it. r²SCAN at 500 eV (PAW, Γ point, dipole correction) then relaxed it for up to 12 steps, towards 0.12 eV/Å. Atoms tagged 0 stayed where the potentials put them, and those tagged 2 moved as one body. The undoped stacks' and crystalline oxides' values were calculated beforehand in the DFT code, with the same PAW files. A threshold shift is the vacuum step of a blank, which is the same stack with a layer of HfO₂, less this stack's.", "check_against_measurements": "This method missed its check: for six elements, differences between mean shifts were 0.32 V off, where 0.25 was allowed and predicting no change gives 0.44. That supports a large change's direction, and not its size. The other quantities are unchecked. No measured shift was compared for Ca.", "limits": "There is no silicon channel, gate metal or fixed charge, and the layer was put at the interface by hand. The potentials have no explicit long-range electrostatics. PET-MAD's energies favour large dipoles more than r²SCAN's do, so it probably exaggerates differences between layers. The slab's free faces can set its gap. The melt's height is fixed by an assumed volume for each oxide, which the added thickness mostly repeats.", "note": "This is one small glass. Its step scatters from glass to glass by 0.6 to 1.2 V, depending on the layer, so only the mean of many is a prediction. A state's shares are as the DFT code divides it among the atoms, and another division would give other shares.", "zero_of_the_shifts": "The blank only adds HfO₂ to HfO₂, which should shift nothing, yet its vacuum step lies 0.26 ± 0.05 V from that of the stack with no layer, for an unknown cause. So the zero of these shifts is unsure by about that much, and those from the blank were mostly more negative than the measured ones.", "threshold_shift_of_all_cells_V": {"mean": -0.598, "standard_error": 0.076, "cells": 128, "mean_from_the_stack_with_no_layer": -0.333}, "r2SCAN": {"vacuum_step_hafnia_less_silica_eV": 0.165, "slab_gap_eV": 3.93, "highest_filled_state_shares": {"Si": 0.0, "O": 0.95, "Hf": 0.03, "Mg": 0.01, "Ca": 0.0}, "lowest_empty_state_shares": {"Si": 0.22, "O": 0.74, "Hf": 0.01, "Mg": 0.0, "Ca": 0.03}, "threshold_shift_V": -2.566, "largest_force_left_eV_per_angstrom": 0.072, "dopants": {"Ca": {"effective_coordination_number": 4.65, "oxygen_bond_angstrom": 2.35, "share_of_its_oxygens_on_Si": 0.58, "share_of_its_oxygens_on_Hf": 0.53}, "Mg": {"effective_coordination_number": 4.5, "oxygen_bond_angstrom": 2.007, "share_of_its_oxygens_on_Si": 0.39, "share_of_its_oxygens_on_Hf": 0.72}}, "Si_O_Si_bridges": 40, "oxygens_on_one_Si": 16, "O_O_bonds": 0}, "structure_from_the_learned_potentials": {"cell_angstrom": [10.5, 10.5, 28.0], "elements": "Si O O O O O Si Si Si O O Si O O O O Si O Si O O Si Si O O O Si O O Si O O Si Si O Si O Si O O Si Si Si O O O O O Si O O O O O O O O O Si O O O Si O Si O Si O O O Si O Hf Hf Hf O O O O O O O O O O O O Hf Hf Hf O O Hf Hf Hf O Hf Hf O Hf Hf O O O O O Hf O O O Hf Hf O Hf O O O Hf O Hf O O O O O O O O Hf O O O O O O Hf Hf Hf O Hf O O O O Mg O O O O O O Ca Mg Ca Ca Mg Mg Ca O O", "tags": "1110001011101001010110000001010001111000110010010101001010110110100101012222112221122111111211222121212111221111211122122111122222122121222111221111111111111111", "positions_angstrom": [[8.155, 6.204, 11.084], [8.927, 5.593, 9.716], [3.599, 2.091, 10.719], [1.648, 9.165, 5.447], [3.771, 7.743, 5.069], [7.476, 1.032, 5.71], [9.135, 2.262, 16.088], [8.667, 5.42, 8.123], [8.214, 6.09, 16.581], [8.073, 2.855, 17.243], [8.949, 9.747, 18.792], [5.131, 8.196, 5.856], [1.503, 0.806, 12.085], [7.151, 5.95, 8.003], [3.136, 3.356, 7.012], [8.512, 7.838, 11.132], [9.757, 3.975, 6.1], [4.922, 2.204, 16.81], [4.71, 3.02, 6.984], [3.916, 5.267, 10.743], [2.0, 4.242, 9.199], [0.182, 9.459, 6.063], [2.316, 7.725, 5.765], [6.136, 0.165, 7.732], [9.752, 8.157, 5.725], [8.655, 4.036, 7.289], [6.038, 0.501, 6.172], [3.318, 10.076, 10.742], [9.465, 2.635, 5.295], [2.3, 4.839, 10.727], [4.958, 1.707, 6.046], [1.26, 6.576, 5.346], [10.224, 6.617, 5.91], [4.18, 8.724, 10.706], [0.881, 8.727, 11.367], [5.08, 2.422, 10.123], [4.032, 0.738, 13.025], [5.891, 5.716, 7.014], [1.317, 1.88, 8.314], [0.708, 3.971, 6.818], [6.382, 10.318, 9.319], [5.339, 5.04, 11.505], [0.189, 0.71, 8.472], [9.818, 6.382, 7.482], [8.873, 5.589, 12.356], [0.458, 9.828, 7.639], [9.933, 0.17, 5.347], [5.978, 1.091, 10.209], [9.016, 1.282, 6.063], [5.789, 3.522, 11.071], [6.062, 6.858, 5.84], [0.069, 0.293, 9.971], [9.345, 1.273, 7.684], [4.539, 5.926, 7.906], [3.36, 7.743, 9.661], [2.402, 7.455, 7.375], [6.967, 9.869, 12.332], [9.585, 5.311, 5.172], [3.107, 0.879, 11.706], [5.538, 9.038, 9.869], [4.741, 8.423, 7.427], [4.392, 8.144, 12.182], [0.435, 10.242, 11.467], [5.104, 2.772, 8.528], [8.127, 9.426, 11.343], [5.697, 9.625, 5.349], [1.774, 3.389, 7.883], [1.371, 6.154, 10.706], [5.662, 4.224, 6.414], [5.226, 5.338, 13.094], [3.788, 7.325, 8.182], [6.55, 6.0, 10.932], [4.388, 4.476, 22.491], [7.889, 9.729, 22.51], [6.138, 1.812, 21.395], [7.888, 0.697, 21.117], [7.672, 5.214, 15.365], [6.577, 9.681, 17.863], [6.14, 8.434, 22.879], [4.39, 3.223, 20.906], [7.892, 8.478, 20.924], [2.062, 5.475, 17.105], [3.837, 8.873, 14.954], [6.136, 5.624, 22.924], [6.135, 0.378, 22.931], [0.148, 2.516, 16.592], [2.661, 6.158, 14.22], [2.248, 9.265, 16.387], [4.567, 2.795, 18.637], [7.772, 8.08, 18.722], [4.781, 4.649, 18.131], [4.388, 0.696, 21.109], [8.447, 3.876, 18.948], [4.29, 6.648, 18.175], [4.388, 9.73, 22.506], [0.888, 0.697, 21.11], [0.888, 4.478, 22.497], [0.839, 6.115, 18.573], [4.391, 8.476, 20.923], [7.793, 0.72, 18.164], [7.887, 4.476, 22.495], [0.35, 5.124, 14.297], [2.638, 0.38, 22.927], [6.356, 1.962, 19.233], [9.836, 6.152, 16.671], [1.124, 8.309, 14.992], [2.64, 7.066, 21.404], [9.635, 3.184, 22.87], [2.646, 6.675, 19.351], [1.108, 7.901, 17.559], [5.631, 8.787, 16.124], [0.855, 1.858, 18.326], [9.641, 8.437, 22.88], [1.104, 6.415, 15.621], [3.939, 8.581, 17.456], [10.273, 4.389, 18.839], [7.889, 5.952, 21.111], [9.638, 1.815, 21.399], [6.167, 8.077, 14.335], [9.64, 7.067, 21.405], [2.64, 5.625, 22.924], [2.693, 2.182, 19.118], [9.476, 1.856, 19.221], [9.644, 7.237, 19.3], [5.85, 0.144, 15.075], [2.64, 3.185, 22.862], [0.884, 3.224, 20.913], [9.64, 0.38, 22.931], [2.638, 1.813, 21.393], [7.888, 3.224, 20.91], [1.162, 0.002, 18.009], [9.638, 5.625, 22.925], [0.89, 5.949, 21.11], [8.788, 2.633, 14.567], [0.889, 8.475, 20.923], [4.097, 1.404, 15.09], [0.888, 9.731, 22.506], [6.139, 7.067, 21.403], [6.137, 3.182, 22.864], [4.456, 7.003, 14.008], [3.744, 3.245, 14.607], [5.98, 7.208, 19.215], [4.39, 5.949, 21.106], [2.638, 8.437, 22.877], [5.296, 9.651, 13.321], [1.954, 3.939, 11.972], [2.506, 0.674, 15.861], [7.906, 9.956, 9.786], [4.893, 6.588, 16.125], [7.597, 7.629, 16.717], [9.409, 10.221, 12.127], [8.004, 0.443, 14.08], [2.241, 4.224, 13.818], [0.809, 7.717, 9.392], [0.518, 6.794, 12.608], [0.297, 9.06, 18.989], [8.989, 4.562, 14.016], [5.466, 4.355, 15.777], [7.741, 5.505, 18.061], [8.677, 0.683, 16.302]]}, "structure_after_r2SCAN": {"cell_angstrom": [10.5, 10.5, 28.0], "elements": "Si O O O O O Si Si Si O O Si O O O O Si O Si O O Si Si O O O Si O O Si O O Si Si O Si O Si O O Si Si Si O O O O O Si O O O O O O O O O Si O O O Si O Si O Si O O O Si O Hf Hf Hf O O O O O O O O O O O O Hf Hf Hf O O Hf Hf Hf O Hf Hf O Hf Hf O O O O O Hf O O O Hf Hf O Hf O O O Hf O Hf O O O O O O O O Hf O O O O O O Hf Hf Hf O Hf O O O O Mg O O O O O O Ca Mg Ca Ca Mg Mg Ca O O", "tags": "1110001011101001010110000001010001111000110010010101001010110110100101012222112221122111111211222121212111221111211122122111122222122121222111221111111111111111", "positions_angstrom": [[8.13, 6.17, 11.062], [8.918, 5.552, 9.71], [3.57, 2.059, 10.665], [1.648, 9.165, 5.447], [3.771, 7.743, 5.069], [7.476, 1.032, 5.71], [9.047, 2.14, 15.986], [8.667, 5.42, 8.123], [8.118, 5.968, 16.471], [7.968, 2.73, 17.115], [8.862, 9.612, 18.689], [5.131, 8.196, 5.856], [1.48, 0.784, 12.063], [7.151, 5.95, 8.003], [3.136, 3.356, 7.012], [8.5, 7.797, 11.069], [9.757, 3.975, 6.1], [4.844, 2.111, 16.708], [4.71, 3.02, 6.984], [3.894, 5.242, 10.715], [1.981, 4.279, 9.168], [0.182, 9.459, 6.063], [2.316, 7.725, 5.765], [6.136, 0.165, 7.732], [9.752, 8.157, 5.725], [8.655, 4.036, 7.289], [6.038, 0.501, 6.172], [3.266, 10.056, 10.667], [9.465, 2.635, 5.295], [2.275, 4.827, 10.712], [4.958, 1.707, 6.046], [1.26, 6.576, 5.346], [10.224, 6.617, 5.91], [4.144, 8.71, 10.679], [0.859, 8.714, 11.368], [5.063, 2.394, 10.111], [4.016, 0.669, 12.947], [5.891, 5.716, 7.014], [1.317, 1.88, 8.314], [0.708, 3.971, 6.818], [6.363, 10.298, 9.311], [5.313, 5.012, 11.478], [0.189, 0.71, 8.472], [9.818, 6.382, 7.482], [8.833, 5.559, 12.335], [0.458, 9.828, 7.639], [9.933, 0.17, 5.347], [5.964, 1.068, 10.203], [9.016, 1.282, 6.063], [5.765, 3.491, 11.062], [6.062, 6.858, 5.84], [0.056, 0.274, 9.962], [9.345, 1.273, 7.684], [4.539, 5.926, 7.906], [3.33, 7.719, 9.65], [2.402, 7.455, 7.375], [6.92, 9.77, 12.275], [9.585, 5.311, 5.172], [3.077, 0.847, 11.652], [5.504, 9.02, 9.841], [4.741, 8.423, 7.427], [4.34, 8.108, 12.137], [0.401, 10.222, 11.463], [5.104, 2.772, 8.528], [8.101, 9.373, 11.3], [5.697, 9.625, 5.349], [1.774, 3.389, 7.883], [1.365, 6.153, 10.725], [5.662, 4.224, 6.414], [5.19, 5.276, 13.06], [3.788, 7.325, 8.182], [6.524, 5.966, 10.894], [4.285, 4.314, 22.362], [7.785, 9.566, 22.38], [6.035, 1.649, 21.265], [7.785, 0.534, 20.987], [7.585, 5.092, 15.252], [6.488, 9.557, 17.777], [6.036, 8.272, 22.749], [4.286, 3.061, 20.777], [7.789, 8.316, 20.794], [1.957, 5.317, 16.998], [3.743, 8.77, 14.867], [6.033, 5.461, 22.794], [6.032, 0.215, 22.801], [0.058, 2.395, 16.488], [2.549, 6.097, 14.086], [2.136, 9.164, 16.284], [4.468, 2.682, 18.537], [7.683, 7.954, 18.618], [4.684, 4.535, 18.038], [4.285, 0.533, 20.98], [8.331, 3.735, 18.832], [4.183, 6.532, 18.08], [4.284, 9.568, 22.376], [0.784, 0.535, 20.98], [0.785, 4.315, 22.367], [0.735, 5.957, 18.476], [4.287, 8.313, 20.793], [7.712, 0.592, 18.07], [7.783, 4.313, 22.365], [0.28, 4.991, 14.236], [2.535, 0.218, 22.798], [6.264, 1.834, 19.109], [9.738, 6.032, 16.559], [1.007, 8.204, 14.88], [2.536, 6.904, 21.274], [9.531, 3.022, 22.74], [2.542, 6.516, 19.234], [1.037, 7.752, 17.443], [5.547, 8.698, 16.063], [0.757, 1.739, 18.222], [9.538, 8.274, 22.75], [1.014, 6.301, 15.55], [3.832, 8.467, 17.359], [10.159, 4.231, 18.712], [7.786, 5.789, 20.982], [9.534, 1.652, 21.269], [6.092, 7.998, 14.278], [9.536, 6.905, 21.275], [2.537, 5.462, 22.795], [2.6, 2.044, 18.989], [9.366, 1.717, 19.092], [9.551, 7.089, 19.168], [5.768, 0.052, 15.019], [2.536, 3.022, 22.732], [0.78, 3.062, 20.783], [9.536, 0.217, 22.801], [2.535, 1.651, 21.263], [7.784, 3.062, 20.78], [1.053, -0.12, 17.882], [9.535, 5.462, 22.795], [0.786, 5.786, 20.981], [8.7, 2.501, 14.462], [0.785, 8.312, 20.793], [4.015, 1.326, 15.018], [0.785, 9.569, 22.376], [6.036, 6.904, 21.273], [6.034, 3.02, 22.734], [4.368, 6.921, 13.973], [3.651, 3.161, 14.52], [5.885, 7.069, 19.086], [4.286, 5.787, 20.976], [2.535, 8.274, 22.747], [5.244, 9.562, 13.281], [1.907, 3.862, 11.897], [2.424, 0.577, 15.764], [7.888, 9.924, 9.751], [4.784, 6.472, 16.024], [7.509, 7.505, 16.61], [9.366, 10.182, 12.088], [7.92, 0.318, 14.042], [2.141, 4.14, 13.751], [0.816, 7.706, 9.409], [0.5, 6.795, 12.629], [0.208, 8.918, 18.861], [8.926, 4.444, 13.935], [5.399, 4.245, 15.704], [7.64, 5.36, 17.932], [8.616, 0.554, 16.212]]}, "run_times": ["melt and quench of 2 cells with the learned potential PET-MAD, 64 runs (160 atoms): 2,110 to 10,808 s each on 4 vCPUs (AMD EPYC, Intel Xeon).", "r²SCAN relaxation, 128 runs (160 atoms): 82 to 822 s each on 16 vCPUs (AMD EPYC, Intel Xeon).", "HSE06 single point, 4 runs (160 atoms): 378 to 899 s each on 16 vCPUs (AMD EPYC, Intel Xeon)."]}